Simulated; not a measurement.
{"step": "Co(CH3CH(CH2)CH3)Cl* → Co(CH3C(CH2)CH3)Cl* + H*", "abbreviations": {"CH3CH(CH2)CH3": "isobutyl, C4H9"}, "face": "CoAl(110)", "about": "Part of a network of reactions for the thermal atomic layer deposition of CoAl on itself. The slab was cut from the crystal at rev-vdW-DF2's lattice (a = 2.839 Å), and is 6.2 Å thick, with its lowest 50% of atoms held and Al and Co outermost. It's the face that NiAl and RhAl have lowest in rev-vdW-DF2, and its surface energy is 5% above that of CoAl's own lowest, (210), at the middle of the film's range of chemical potentials. In rev-vdW-DF2's tests of this slab with Cl, CO and an adatom, a finer k-mesh than the energies' moved an energy of adsorption by up to 0.02 eV (0.8%), a wider cell (where the site was the same) by 0.006 eV (0.3%), and more held layers by 0.04 eV (1.9%), where the percentages are of those energies' mean size. The clean slab has no moment in rev-vdW-DF2, but r²SCAN+rVV10 has a magnetic state that is 41 meV an atom lower, which isn't used.", "method": "Plane-wave PAW DFT in our DFT code. rev-vdW-DF2 made the structures and vibrations, from starts that learned potentials proposed, and r²SCAN+rVV10, optB88-vdW and RPBE are single points on those structures. optB88-vdW is close kin to rev-vdW-DF2, so their agreement shows little, and RPBE has no dispersion, so it binds large fragments too weakly. A star marks what is adsorbed. Each fragment is alone in its cell on a clean face, where a film that grows is crowded and rough. Energies are electronic, with no zero-point energy unless they say so. The slab is Al32Co32, with its lowest 32 atoms held, in a cell of 0.91 nm² by 25 Å, with a dipole correction. Its k-mesh is 2×2 shifted for structures and 3×3 shifted for energies, which are extrapolated from a Gaussian smearing of 0.2 eV. Each energy had a search for lower electronic states. rev-vdW-DF2's also tested for a magnet, and the other methods have spin only where it found one. Wavenumbers are with the slab held still, so by the reduced mass the stretch of a bond to one of its atoms is too low, by up to about half where that atom is much the lighter. Reactants and products are each at their lowest found, and apart, from runs that aren't among those timed here. Atoms count as bonded within 1.22 times the sum of their covalent radii plus 0.1 Å, and hollows of different stacking aren't told apart.", "search": "The learned potential PET-MAD began 18 scans and 40 guesses with the bonds half made, and refined the lowest, which it also tried at 24 other places. Another learned potential climbed from 32 copies of the lowest tops. DFT tried 3 of the lowest paths, and a lower one may exist. Moves between sites and conformers are taken to be faster than the step. One calculator jumped between all these structures, which is the likely cause of any warning on its trajectory's energy.", "known_errors": ["Against 15 barriers of small molecules on Ru, Rh, Ir and NiAl, derived from measurements (three are those of functionals that match molecular beams, one of them RPBE), the mean absolute error was 0.41 eV (46% of the mean size) in rev-vdW-DF2, 0.50 (55%) in r²SCAN+rVV10, 0.35 (39%) in optB88-vdW and 0.16 (18%) in RPBE. On average rev-vdW-DF2 put the 7 from the gas 0.56 eV (77%) too low, the 5 splittings on the surface 0.29 eV (31%) too low and the 3 recombinations 0.28 eV (22%) too high. In rev-vdW-DF2, 29 differences between them of over 0.2 eV (0.87 on average) were 58% off, and 86% had the right sign. So rev-vdW-DF2 missed our pass mark (0.2 eV and 25%, with differences under 50% off and 85% right in sign). RPBE met it. Trends between faces are barely tested. No measured case had a halogen, a precursor or a large ligand, or was on Mo or a silicide.", "In all 26 whole reactions that were checked against tabulated enthalpies (of metal halides, carbonyls and RuO₄), all four methods put the way from the gaseous precursor to the film too far uphill, by a mean 1.6 to 1.9 eV a molecule (47% to 57% of the mean size). Their spread doesn't show this error, and how it's shared among the steps is unknown.", "A random 162 steps were searched again on PET-MAD alone, about three times as hard and from another seed. In rev-vdW-DF2 its top was over 0.1 eV lower (about 14% of a typical barrier) in 24, and that much higher in 11. Only 10 of the lower ones were converged saddles that lead to the products, and those were at most 0.5 eV lower.", "As a test of the program alone, VASP made r²SCAN+rVV10 single points on the same structures for 1099 steps of smaller fragments without spin. Its barriers differed from our DFT code's by a mean 0.004 eV (0.6% of their mean size), and by at most 0.03."], "outcome": "The top is a saddle that was converged on DFT's forces, with a negative curvature along its mode. DFT relaxations from its two sides gave the structures before and after it. Those could stop at 0.05 eV/Å, so either may be a shelf and no true minimum. The saddle's mode hardly changes the reacting C–H distance, so it's mainly another motion, such as a turn, a slide or an approach to the slab.", "top_above_the_reactants_eV": {"rev-vdW-DF2": 0.29, "r²SCAN+rVV10": 0.26, "optB88-vdW": 0.27, "RPBE": 0.21, "range": "0.08 eV, 31% of their mean size (0.03 eV without RPBE)"}, "reaction_energy_eV": {"rev-vdW-DF2": -0.77, "r²SCAN+rVV10": -0.88, "optB88-vdW": -0.71, "RPBE": -0.73, "range": "0.17 eV, 22% of their mean size (0.17 eV without RPBE)", "signs": "agree"}, "rates": {"about": "By transition-state theory, at kT/h over the highest in free energy of the top and the two sides, with no tunnelling, diffusion or count of equivalent paths. Where two fragments meet, a constant is per site, and is to be multiplied by both coverages. The adsorbate's atoms vibrate harmonically on a rigid slab, with imaginary modes and those under 50 cm⁻¹ raised to that, which understates the entropy of what is loosely bound.", "°C": [200, 300, 400], "forward": {"rev-vdW-DF2_zero_point_change_to_the_top_eV": -0.01, "rev-vdW-DF2_prefactor_over_the_top_at_300_°C_per_s": "9.7e+12", "log10_rate_constant_per_s": {"rev-vdW-DF2": [10.0, 10.5, 10.9], "r²SCAN+rVV10": [10.3, 10.8, 11.1], "optB88-vdW": [10.2, 10.7, 11.1], "RPBE": [10.9, 11.3, 11.6], "range": [0.9, 0.8, 0.7], "range_without_RPBE": [0.3, 0.3, 0.2]}}, "backward": {"rev-vdW-DF2_zero_point_change_to_the_top_eV": 0.11, "rev-vdW-DF2_prefactor_over_the_top_at_300_°C_per_s": "5.9e+12", "log10_rate_constant_per_s": {"rev-vdW-DF2": [0.3, 2.4, 4.0], "r²SCAN+rVV10": [-0.6, 1.7, 3.3], "optB88-vdW": [1.2, 3.2, 4.6], "RPBE": [1.6, 3.6, 4.9], "range": [2.2, 1.9, 1.6], "range_without_RPBE": [1.8, 1.5, 1.3]}}}, "in_rev-vdW-DF2": {"apart": {"Co(CH3CH(CH2)CH3)Cl*": "Co to 2 Al and 2 Co; C to 1 Co; Cl to 1 Co", "Co(CH3C(CH2)CH3)Cl*": "Co to 2 Al and 2 Co; C to 1 Co; H to 1 Co; Cl to 1 Co", "H*": "H to 2 Co"}, "along_the_path": {"before": {"eV_against_the_top_on_the_structures_mesh": -0.03, "parting_C5–H6_Å": 1.22, "bonded": "Co to 2 Al and 1 Co; Cl to 1 Co"}, "top": {"eV_against_the_top_on_the_structures_mesh": 0.0, "parting_C5–H6_Å": 1.29, "bonded": "Co to 2 Al and 1 Co; Cl to 1 Co"}, "after": {"eV_against_the_top_on_the_structures_mesh": -0.64, "parting_C5–H6_Å": 2.05, "bonded": "Co to 2 Al and 2 Co; H to 1 Co; Cl to 1 Co"}}, "at_the_top": {"bonds_to_the_slab_Å": {"Co1–Al(s)": [2.31, 2.36], "Co1–Co(s)": [2.39], "Cl15–Co(s)": [2.3]}, "own_bonds_Å": {"Co1–C2": 1.98, "Co1–C5": 2.14, "C2–C5": 1.46, "Co1–H6": 1.58, "C5–H6": 1.29, "C5–C7": 1.53, "C5–C11": 1.53, "Co1–Cl15": 2.25}, "bader_charge_e": -0.91, "bader_charges_e": {"Co1": -0.29, "C2": -0.14, "C5": -0.03, "C7": 0.03, "C11": 0.03, "Cl15": -0.55}, "work_function_eV": {"clean": 5.0, "with_it": 4.31}, "d_band_centre_of_the_bonded_atoms_when_clean_eV": -0.72, "largest_move_of_a_slab_atom_Å": 0.14, "wavenumbers_cm-1": "52i 42 58 66 103 122 156 179 192 207 231 262 284 362 379 451 519 684 770 787 899 923 947 991 1017 1069 1201 1206 1327 1349 1369 1420 1429 1430 1449 1455 1813 2931 2938 2997 2999 3002 3009 3029 3077", "structure_Å": "Co1 0.00 0.00 1.66; C2 1.21 0.47 3.15; H3 0.72 1.25 3.75; H4 2.24 0.70 2.87; C5 0.86 -0.93 3.39; H6 0.38 -1.40 2.30; C7 2.04 -1.90 3.48; H8 2.51 -1.79 4.48; H9 2.79 -1.68 2.71; H10 1.71 -2.95 3.37; C11 -0.22 -1.21 4.43; H12 -0.65 -2.21 4.30; H13 0.23 -1.16 5.44; H14 -1.04 -0.48 4.38; Cl15 -1.76 1.30 2.17; Al(s) 1.16 1.01 -0.07; Al(s) -0.61 -1.46 -0.09; Co(s) -1.37 0.94 -0.06"}}, "doubts": ["Some of these results are doubtful; see the notes after them."], "notes_on_the_results": {"doubts": ["Co(CH3CH(CH2)CH3)Cl* has a moment, but r²SCAN+rVV10 would make the whole slab a magnet. So that method ran without spin, and its energy includes rev-vdW-DF2's change with spin, of -0.01 eV.", "Co(CH3CH(CH2)CH3)Cl* had the program's warning on its electronic state: unconfirmed state.", "Co(CH3C(CH2)CH3)Cl* has a moment, but r²SCAN+rVV10 would make the whole slab a magnet. So that method ran without spin, and its energy includes rev-vdW-DF2's change with spin, of -0.00 eV."]}, "run_times": ["a search for a fragment's poses with the learned potential PET-MAD (79 atoms): 583 s on 16 vCPUs (AMD EPYC).", "a search for a step's saddles with the learned potential PET-MAD (79 atoms): 738 s on 16 vCPUs (Intel Xeon).", "rev-vdW-DF2 search for a saddle and its ends in our DFT code, with the learned potential PET-MAD choosing the steps, 2 runs (79 atoms): 377 to 795 s each on 16 vCPUs (AMD EPYC).", "rev-vdW-DF2 relaxation of a slab in our DFT code (64 atoms): 17 s on 16 vCPUs (AMD EPYC).", "rev-vdW-DF2 single point on a slab in our DFT code, with a search for lower electronic states, 3 runs (64 to 79 atoms): 11 to 547 s each on 16 vCPUs (AMD EPYC).", "r²SCAN+rVV10 single point on a slab in our DFT code, with a search for lower electronic states, 2 runs (64 to 79 atoms): 66 to 105 s each on 16 vCPUs (AMD EPYC).", "optB88-vdW single point on a slab in our DFT code, with a search for lower electronic states, 2 runs (64 to 79 atoms): 23 to 98 s each on 16 vCPUs (AMD EPYC, Intel Xeon).", "RPBE single point on a slab in our DFT code, with a search for lower electronic states, 2 runs (64 to 79 atoms): 18 to 45 s each on 16 vCPUs (AMD EPYC, Intel Xeon).", "searches for saddles and their ends with a learned potential, and not DFT (79 atoms): 21 s on one shared H100.", "rev-vdW-DF2 force constants of an adsorbate by finite differences in our DFT code, 3 runs (79 atoms): 333 to 360 s each on 16 vCPUs (AMD EPYC, Intel Xeon)."]}